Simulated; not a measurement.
{"formula": "Sc6In2CO", "space_group": "Fm-3m", "property": "relaxed structure and formation energy", "method": {"name": "r²SCAN", "program": "dft", "known_error": "On alloys and other crystals with few anions or none in our tests, it missed measured formation enthalpies by 0.05 eV per atom and volumes by 1.5% on average. Its competing phases and elements may have used one too. Put on one zero, their energies agreed within 0.13 meV per atom in nine of ten, but about one magnetic run in fifty ended in another state."}, "notes": ["A learned potential took the relaxation's first steps, and DFT finished it. No distortion of lower symmetry was looked for, except any that an order of spins or orbitals brings, so the crystal may be unstable against one.", "The hull is built from a list of measured and predicted phases of these elements, in the same method. Most of those were relaxed by a learned potential and then loosely by DFT, which in a few left the potential's cell as it was.", "In our tests the cohesive energies of 22 transition metals missed by 0.4 eV per atom on average, and a compound carries its elements' errors in proportion.", "The states at the Fermi level are averaged over about 0.1 eV.", "Our list of phases has no other structure of this formula, so none was compared."], "structure": {"cell": {"a": 8.973}, "sites": [["Sc", "24e", 0.2485, 0, 0], ["In", "8c", 0.25, 0.25, 0.25], ["C", "4a", 0, 0, 0], ["O", "4b", 0.5, 0.5, 0.5]], "relaxed_in": "r²SCAN", "before_relaxation": {"source": "a calculated one from the Alexandria database", "space_group": "Fm-3m", "cell": {"a": 9.014}, "sites": [["Sc", "24e", 0.2482, 0, 0], ["In", "8c", 0.25, 0.25, 0.25], ["C", "4a", 0, 0, 0], ["O", "4b", 0.5, 0.5, 0.5]]}}, "values": {"formation_energy_eV_per_atom": -1.249, "energy_above_hull_meV_per_atom": 0, "cohesive_energy_eV_per_atom": 5.19, "band_gap_eV": 0.0, "states_at_fermi_level_per_eV_per_atom": 0.48, "unenhanced_sommerfeld_coefficient_mJ_per_K2_per_mol_of_atoms": 1.14, "density_g_per_cm3": 4.85, "volume_Å3_per_atom": 18.06, "magnetic_order": "none", "dimensions_of_bonding": 3, "is_polar": false, "nearest_neighbours_Å": {"Sc–C": 2.23, "Sc–O": 2.26, "Sc–In": 3.17}, "neighbours": {"Sc": "1 C at 2.23 Å, 1 O at 2.26 Å (C–Sc–O 180°), 8 Sc (4 at 3.15 and 4 at 3.19 Å) and 4 In at 3.17 Å", "In": "12 Sc at 3.17 Å [cuboctahedron]", "C": "6 Sc at 2.23 Å [CSc₆ octahedron]", "O": "6 Sc at 2.26 Å [OSc₆ octahedron]"}, "lowest_mixture_of_other_formulas": [{"formula": "Sc3InC", "space_group": "Pm-3m", "share_of_atoms": 0.5, "formation_energy_eV_per_atom": -0.812, "structure_is_from": "the Materials Project"}, {"formula": "Sc3InO", "space_group": "Pm-3m", "share_of_atoms": 0.5, "formation_energy_eV_per_atom": -1.612, "structure_is_from": "OQMD"}], "energy_above_that_mixture_meV_per_atom": -37}, "notes_on_the_results": {"notes": ["The formation energy is relative to hcp Sc (ferromagnetic in r²SCAN, unlike the real metal; the moments lower it by about 40 meV per atom), tetragonal In, graphite and O₂ molecules.", "The relaxed crystal is itself among the listed phases, one from Alexandria.", "No lower state came from starting with parallel or opposed spins. The first, coarse run had moments, which died in the relaxation."]}, "run_times": {"relaxation_and_ground_state": ["The learned potential PET-MAD, first guess at the structure, which DFT may not use (10 atoms): 14 s on 4 vCPUs (AMD EPYC).", "r²SCAN single point, 8 runs (10 atoms): from 5 s (6×6×6 k-mesh, light settings) to 17 s (6×6×6 k-mesh, spin-polarised, light settings) on 4 vCPUs (AMD EPYC), summing to 94 s.", "r²SCAN single point, 3 runs (20 atoms, 108 k-points, spin-polarised, light settings): 9 to 13 s each on 16 vCPUs (AMD EPYC), summing to 31 s.", "r²SCAN relaxation, 2 runs (10 atoms, 6×6×6 k-mesh, spin-polarised, 5 steps): 11 to 13 s each on 16 vCPUs (AMD EPYC).", "r²SCAN single point with band energies (10 atoms, 6×6×6 k-mesh, bands at 68 k-points): 14 s on 4 vCPUs (AMD EPYC).", "Together these used 23 vCPU-minutes."]}}